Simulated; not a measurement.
{"formula": "AuTeSe", "space_group": "P3m1", "property": "plasma frequency and Fermi velocity", "method": {"name": "r²SCAN+rVV10", "program": "The DFT code and BoltzTraP2 26.3.1", "known_error": "In our tests on 28 metals, its plasma frequencies missed the measured ones by 13% in the median and were mostly too high, most of all in the magnets Fe and FeSn, at 1.7 and 2.6 times the measured."}, "notes": ["BoltzTraP2 interpolated the bands from 336 irreducible k-points. The sums over the Fermi surface are at 300 K, without spin–orbit coupling. The plasma frequency is Drude's, unscreened. All electrons are taken to have one mean free path λ, which isn't calculated. Correlations that make electrons heavier are left out."], "structure": {"cell": {"a": 4.03, "c": 4.93}, "sites": [["Au", "1a", 0, 0, 0], ["Te", "1b", "1/3", "2/3", 0.3056], ["Se", "1c", "2/3", "1/3", 0.7201]], "relaxed_in": "r²SCAN+rVV10", "starting_structure": "a calculated one from the Alexandria database"}, "values": {"plasma_frequency_eV": 7.33, "rms_fermi_velocity_1e5_m_per_s": 10.9, "resistivity_times_mean_free_path_1e-16_ohm_m2": 10.4, "lowest_plasma_frequency_eV": 7.09, "highest_plasma_frequency_eV": 7.79, "resistivity_times_mean_free_path_along_best_axis_1e-16_ohm_m2": 9.42, "resistivity_times_mean_free_path_along_worst_axis_1e-16_ohm_m2": 10.9}, "ground_state": {"method": "r²SCAN+rVV10", "program": "dft", "energy_above_hull_meV_per_atom": 72, "magnetic_order": "none"}, "notes_on_the_results": {"notes": ["The plasma frequency is 7.09 eV in the ab plane and 7.79 along c, with a root mean square of 7.33. On their own k-mesh, these sums have 0.40 states per eV and atom at the Fermi level.", "The resistivity times λ is 10.9 × 10⁻¹⁶ Ω m² in the ab plane and 9.42 along c, with a harmonic mean of 10.4."]}, "run_times": {"this_property": ["r²SCAN+rVV10 single point with band energies, 3 runs (3 atoms, 800 k-points): from 21 s (bands at 131 k-points) to 27 s (bands at 320 k-points) on 4 vCPUs (Intel Xeon), summing to 74 s.", "BoltzTraP2, band interpolation and Boltzmann transport, 2 runs (3 atoms, 3 bands): 6 s (336 irreducible k-points) and 7 s (131 irreducible k-points) on 4 vCPUs (AMD EPYC).", "Together these used 5.8 vCPU-minutes."]}}